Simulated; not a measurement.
{"formula": "SeF", "space_group": "P1", "property": "electric field gradients and quadrupole couplings", "method": {"name": "r²SCAN+rVV10", "program": "dft", "known_error": "In our tests on 74 crystals, 83 quadrupole couplings of various elements lay typically 10% from the measured ones, and within 25% four times in five, though small ones can be far off."}, "notes": ["The gradients are for atoms at rest. Vzz is the tensor's principal value of largest size. A site's number counts its element's sites in the structure's order.", "The remaining notes are on the crystal's structure and ground state.", "The gap of a halide in r²SCAN+rVV10 is typically 25 to 35% too narrow, by our tests."], "structure": {"cell": {"a": 4.804, "b": 5.07, "c": 7.655, "alpha": 99.57, "beta": 88.65, "gamma": 112.57}, "sites": [["Se", "1a", 0, 0, 0], ["Se", "1a", 0.1944, 0.5827, 0.5298], ["Se", "1a", 0.4647, 0.389, 0.3238], ["Se", "1a", 0.7128, 0.2199, 0.511], ["F", "1a", 0.3394, 0.1681, 0.8889], ["F", "1a", 0.6199, 0.874, 0.0803], ["F", "1a", 0.8264, 0.8786, 0.7907], ["F", "1a", 0.975, 0.3341, 0.0314]], "relaxed_in": "r²SCAN+rVV10", "starting_structure": "a calculated one from the Alexandria database"}, "values": {"sites": {"Se1": {"Vzz_1e21_V_per_m2": -25.5, "asymmetry": 0.43}, "Se2": {"Vzz_1e21_V_per_m2": -60.1, "asymmetry": 0.36}, "Se3": {"Vzz_1e21_V_per_m2": -55.7, "asymmetry": 0.37}, "Se4": {"Vzz_1e21_V_per_m2": -63.1, "asymmetry": 0.31}, "F1": {"Vzz_1e21_V_per_m2": 17.4, "asymmetry": 0.14, "Vzz_axis": "towards a neighbouring Se"}, "F2": {"Vzz_1e21_V_per_m2": 16.6, "asymmetry": 0.14, "Vzz_axis": "towards a neighbouring Se"}, "F3": {"Vzz_1e21_V_per_m2": 23.4, "asymmetry": 0.24, "Vzz_axis": "towards a neighbouring Se"}, "F4": {"Vzz_1e21_V_per_m2": 24.6, "asymmetry": 0.21, "Vzz_axis": "towards a neighbouring Se"}}}, "ground_state": {"method": "r²SCAN+rVV10", "program": "dft", "energy_above_hull_meV_per_atom": 52, "magnetic_order": "none"}, "notes_on_the_results": {"notes": ["By Löwdin's projections, F1's p orbital along the axis of Vzz holds 1.66 electrons, and the two across it 1.94 each on average; F3's p orbital along the axis of Vzz holds 1.60 electrons, and the two across it 1.94 each on average; F4's p orbital along the axis of Vzz holds 1.59 electrons, and the two across it 1.94 each on average. These counts move charge from anions to cations, so they compare only between sites with like neighbours, and to about 0.03 electron. In our tests such counts followed large changes of a gradient, but not always those of about 10%.", "The remaining notes are on the crystal's structure and ground state.", "Another structure of this formula, one from Alexandria in space group P1 too but with its atoms arranged differently, lies 19 meV per atom below the crystal."]}, "run_times": {"this_property": ["r²SCAN+rVV10 single point with electric field gradients (8 atoms, 252 k-points): 9 s on 16 vCPUs (AMD EPYC).", "r²SCAN+rVV10 single point (8 atoms, 252 k-points): 12 s on 16 vCPUs (AMD EPYC).", "Together these used 5.6 vCPU-minutes."]}}